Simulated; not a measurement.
{"formula": "Ti2CuGa", "space_group": "P4/mmm", "property": "electric field gradients and quadrupole couplings", "method": {"name": "r²SCAN", "program": "dft", "known_error": "In our tests on 74 crystals, none a known magnet or with a U, 83 quadrupole couplings lay typically 10% from the measured ones, but small ones can be far off, and in four salts with nearly degenerate d orbitals Fe's Mössbauer splittings were mostly 1.6 to 3 times too large."}, "notes": ["The gradients are for atoms at rest. Vzz is the tensor's principal value of largest size. A coupling is the size of eQVzz/h, for the isotope's tabulated quadrupole moment Q (Stone, IAEA, INDC(NDS)-0833, 2021).", "The gradients are those of the magnetic state, whose order, uneven filling of the orbitals or slight distortion can give a site a gradient or an asymmetry that the structure's symmetry forbids. Where it makes a site's atoms differ, the largest is given. An NQR line leaves out the hyperfine field of that order, which would split it.", "The remaining notes are on the crystal's structure and ground state.", "r²SCAN can give a metal moments that are too large, or that the real one lacks, and can choose the wrong order."], "caution": "Some of these results are doubtful; see the notes after them.", "structure": {"cell": {"a": 3.942, "c": 3.844}, "sites": [["Ti", "2e", 0, 0.5, 0.5], ["Cu", "1a", 0, 0, 0], ["Ga", "1c", 0.5, 0.5, 0]], "relaxed_in": "r²SCAN", "starting_structure": "a calculated one from the Alexandria database"}, "values": {"sites": {"Ti": {"Vzz_1e21_V_per_m2": -2.21, "asymmetry": 0.52, "isotope": "49Ti", "quadrupole_coupling_size_MHz": 13.2, "highest_NQR_line_MHz": 2.75}, "Cu": {"Vzz_1e21_V_per_m2": -4.09, "asymmetry": 0.0, "Vzz_axis": "along c", "isotope": "63Cu", "quadrupole_coupling_size_MHz": 21.7, "highest_NQR_line_MHz": 10.9}, "Ga": {"Vzz_1e21_V_per_m2": -5.67, "asymmetry": 0.0, "isotope": "69Ga", "quadrupole_coupling_size_MHz": 23.4, "highest_NQR_line_MHz": 11.7}}}, "ground_state": {"method": "r²SCAN", "program": "dft", "energy_above_hull_meV_per_atom": 28, "magnetic_order": "ferromagnetic", "kind_of_order_is_decided_in_this_method": false}, "notes_on_the_results": {"notes": ["By Löwdin's projections, Cu's d orbitals hold 9.64 electrons, and dxy + dx²−y² − (dxz + dyz)/2 − dz² is +0.02, with z along the axis of Vzz. These counts move charge from anions to cations, so they compare only between sites with like neighbours, and to about 0.03 electron. A positive imbalance makes Vzz more positive, but uneven p orbitals, which aren't counted, often outweigh it.", "At Ti and Ga, a coarser mesh of k-points may change the gradient by up to a quarter, or by 0.04 × 10²¹ V/m² where it is small.", "The remaining notes are on the crystal's structure and ground state.", "The magnetic order is undecided, since the lowest states are too close to rank with confidence."]}, "run_times": {"this_property": ["r²SCAN single point with electric field gradients, 2 runs (4 atoms, spin-polarised): 31 s (6,656 k-points) and 82 s (16,000 k-points) on 16 vCPUs (AMD EPYC).", "r²SCAN single point (4 atoms, 3,456 k-points, spin-polarised): 95 s on 4 vCPUs (AMD EPYC).", "Together these used 36 vCPU-minutes."]}}